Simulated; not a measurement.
{"formula": "Ag5InF8", "space_group": "C2/m", "property": "large polarons", "method": {"name": "r²SCAN, by Fröhlich's model and Feynman's solution of it, from the band masses, the Born charges and the vibrations at Γ", "program": "dft", "known_error": "In our tests on six simple semiconductors and halides, the electrons' coupling lay within 20% of the value that follows from measurements in five (listed by Devreese, arXiv:cond-mat/0004497) and was half of it in CuCl (whose measured phonon we took from memory), and holes, edges of d or f bands and compounds of Pb, Bi or Po weren't tested."}, "notes": ["Spin–orbit coupling is left out. Where an edge is made of the levels of In, other than s levels, it can change that carrier's mass severalfold, and the other values change with the mass.", "Masses are in electron masses, at the polar phonons' energy from each band edge, and α is the Fröhlich coupling. The model leaves out short-range forces, which can trap a carrier whatever its α.", "Here k is in the reciprocal vectors of the cell that is given.", "The remaining notes are on the crystal's structure and ground state.", "r²SCAN puts Cu's and Ag's filled d levels too high, so such a compound's gap is typically 1 to 2 eV too narrow, and can close."], "caution": "Some of these results are doubtful; see the notes after them.", "values": {"electron_frohlich_coupling": null, "electron_polaron_binding_meV": null, "electron_polaron_mass_m_e": null, "hole_frohlich_coupling": null, "hole_polaron_binding_meV": null, "hole_polaron_mass_m_e": null, "mean_longitudinal_polar_phonon_meV": null}, "structure": {"cell": {"a": 9.664, "b": 7.501, "c": 7.235, "beta": 123.35}, "sites": [["Ag", "2a", 0, 0, 0], ["Ag", "4e", 0.25, 0.25, 0], ["Ag", "4i", 0.3977, 0, 0.5967], ["In", "2c", 0, 0, 0.5], ["F", "4i", 0.2465, 0, 0.7699], ["F", "4i", 0.2899, 0, 0.2132], ["F", "8j", 0.0499, 0.1884, 0.332]], "relaxed_in": "r²SCAN", "starting_structure": "a calculated one from the Alexandria database"}, "ground_state": {"method": "r²SCAN", "program": "dft", "energy_above_hull_meV_per_atom": 42, "magnetic_order": "none"}, "notes_on_the_results": {"notes": ["A vibration at Γ is too near zero to tell whether the crystal would distort. It lies at 18i cm⁻¹, and its kinetic energy is 89% Ag.", "ε∞ is 3.12. What follows is for the undistorted crystal, and leaves out any vibration that stays imaginary with the long wave's own field. By the others, 1/ε∞ − 1/ε₀, as a mean over directions, is 0.211. The longitudinal polar modes that screen most lie between 6 and 56 meV. One mean stands for them only roughly. Of all this, only ε∞ counts as a value.", "Electrons, at Γ: the conductivity mass is 0.49, and α uses ⟨√m⟩² = 0.49. Summed over the polar modes, α is 3.50, and with a mean phonon of 27 meV the length √(ħ/2mω) is 16.9 Å. The polaron is bound by 101 meV, and its mass is 1.1. None of these numbers for the electrons counts as a value, since the crystal may distort.", "Holes, at Γ: the conductivity mass is 6.5, and α uses ⟨√m⟩² = 8.8. Summed over the polar modes, α is 14.82, and with a mean phonon of 27 meV the length √(ħ/2mω) is 4.0 Å. The polaron is bound by 717 meV, and its mass is 18000. With the band's anisotropy, the coupling is taken to add to the polaron's mass as α = 19.95 would in a round band. By direction and band, the masses run from about 2.9 to 50 or more, so one mass stands for them only roughly. The polaron's binding and mass are unsure, since so strongly coupled a carrier may well trap itself and hop, which a large polaron's model doesn't describe. None of these numbers for the holes counts as a value, since the crystal may distort, and since in r²SCAN another valley at a point near k = (0.17, 0.46, −0.29), or a flat stretch of the band, lies within 0.05 eV of their edge, and the model leaves that out.", "With so narrow a calculated gap, ε∞ and a light band's mass can be far off, and the polarons' values with them.", "The remaining notes are on the crystal's structure and ground state.", "Another structure of this formula, one built by analogy with a form of ErAg₅F₈, in space group I-4, lies 28 meV per atom below the crystal."]}, "run_times": {"this_property": ["r²SCAN DFPT Γ-point phonons, permittivity and Born charges with their ground state (14 atoms, 100 k-points, further k-points of its own for the field's response): 1.9 min on 16 vCPUs (AMD EPYC).", "r²SCAN single point with band energies (14 atoms, 100 k-points, bands at 105 k-points): 13 s on 16 vCPUs (AMD EPYC).", "r²SCAN single point with band energies, 3 runs (14 atoms, 100 k-points, bands at 15 k-points): 13 to 14 s each on 4 vCPUs (AMD EPYC), summing to 41 s.", "Together these used 36 vCPU-minutes."]}}